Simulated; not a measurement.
{"formula": "SrGeO4H2", "space_group": "I-42d", "property": "Raman spectrum", "method": {"name": "harmonic modes at Γ, from force constants, Born charges and Raman tensors by perturbation theory in r²SCAN, with Placzek's formula for a powder's areas at 532 nm and 300 K, off resonance", "program": "The DFT code, with our own scripts for the modes, their symmetries and their areas", "known_error": "In our tests on 40 insulators, half of 110 measured Raman lines were met within 1.4%, and nine in ten within 7%; none of those crystals had an imaginary mode at Γ."}, "notes": ["Strongest means of largest area. Widths aren't calculated, and a narrow line may stand taller.", "A mode whose frequency is imaginary or zero has no Raman strength.", "Only a few kinds of bond are examined in naming a mode's motion, so it may also stretch others.", "Polar modes are given at their transverse frequencies, with only the Raman area that is scattered within about 15 cm⁻¹ of those. Their longitudinal and oblique waves scatter at other frequencies, and are left out of the lines, the total and the shares.", "A negative frequency is an imaginary one.", "Stability away from Γ wasn't calculated.", "The remaining notes are on the crystal's structure and ground state.", "A real form can lie above another if it is made at high pressure or temperature. DFT can also misrank two forms, as r²SCAN puts rutile above anatase, and hcp Co above bcc.", "The gap in r²SCAN is typically 20 to 30% too narrow, by our tests."], "caution": "Some of these results are doubtful; see the notes after them.", "values": {"lines_allowed_by_symmetry": 28, "strongest_line_cm-1": null, "strongest_line_percent_of_area": null, "strongest_line_efficiency_1e-9_per_cm_per_sr": null, "total_efficiency_1e-9_per_cm_per_sr": null, "lines": [{"frequency_cm-1": -791, "symmetry": "E", "area_percent_of_strongest": null, "kinetic_energy_and_motion": "H 80%; stretches O–H antisymmetrically"}, {"frequency_cm-1": -705, "symmetry": "B2", "area_percent_of_strongest": null, "kinetic_energy_and_motion": "H 77%; stretches O–H antisymmetrically"}, {"frequency_cm-1": 116, "symmetry": "E", "area_percent_of_strongest": null, "kinetic_energy_and_motion": "Ge 36%, O 34%, Sr 29%"}, {"frequency_cm-1": 124, "symmetry": "B1", "area_percent_of_strongest": null, "kinetic_energy_and_motion": "Sr 74%, Ge 19%"}, {"frequency_cm-1": 153, "symmetry": "E", "area_percent_of_strongest": null, "kinetic_energy_and_motion": "Sr 77%, O 16%"}, {"frequency_cm-1": 166, "symmetry": "E", "area_percent_of_strongest": null, "kinetic_energy_and_motion": "O 49%, Sr 35%"}, {"frequency_cm-1": 177, "symmetry": "B1", "area_percent_of_strongest": null, "kinetic_energy_and_motion": "Ge 44%, O 29%, Sr 26%"}, {"frequency_cm-1": 190, "symmetry": "B2", "area_percent_of_strongest": null, "kinetic_energy_and_motion": "Sr 51%, O 44%"}, {"frequency_cm-1": 242, "symmetry": "E", "area_percent_of_strongest": null, "kinetic_energy_and_motion": "O 67%, Ge 23%"}, {"frequency_cm-1": 257, "symmetry": "A1", "area_percent_of_strongest": null, "kinetic_energy_and_motion": "O 100%"}, {"frequency_cm-1": 280, "symmetry": "B2", "area_percent_of_strongest": null, "kinetic_energy_and_motion": "O 96%; shifts HO₂ groups"}, {"frequency_cm-1": 302, "symmetry": "E", "area_percent_of_strongest": null, "kinetic_energy_and_motion": "O 69%, Ge 20%; shifts HO₂ groups"}, {"frequency_cm-1": 339, "symmetry": "E", "area_percent_of_strongest": null, "kinetic_energy_and_motion": "O 78%, Ge 16%"}, {"frequency_cm-1": 374, "symmetry": "B1", "area_percent_of_strongest": null, "kinetic_energy_and_motion": "O 84%"}, {"frequency_cm-1": 393, "symmetry": "B2", "area_percent_of_strongest": null, "kinetic_energy_and_motion": "O 66%, Ge 23%; turns HO₂ groups"}, {"frequency_cm-1": 595, "symmetry": "A1", "area_percent_of_strongest": null, "kinetic_energy_and_motion": "O 99%; stretches O–H symmetrically"}, {"frequency_cm-1": 600, "symmetry": "E", "area_percent_of_strongest": null, "kinetic_energy_and_motion": "O 90%"}, {"frequency_cm-1": 610, "symmetry": "B1", "area_percent_of_strongest": null, "kinetic_energy_and_motion": "O 88%"}, {"frequency_cm-1": 758, "symmetry": "E", "area_percent_of_strongest": null, "kinetic_energy_and_motion": "O 86%; stretches Ge–O"}, {"frequency_cm-1": 767, "symmetry": "A1", "area_percent_of_strongest": null, "kinetic_energy_and_motion": "O 99%; stretches Ge–O"}, {"frequency_cm-1": 784, "symmetry": "E", "area_percent_of_strongest": null, "kinetic_energy_and_motion": "O 65%, Ge 22%; stretches Ge–O"}, {"frequency_cm-1": 787, "symmetry": "B1", "area_percent_of_strongest": null, "kinetic_energy_and_motion": "O 88%; stretches Ge–O"}, {"frequency_cm-1": 787, "symmetry": "B2", "area_percent_of_strongest": null, "kinetic_energy_and_motion": "O 55%, Ge 28%, H 16%; stretches Ge–O"}, {"frequency_cm-1": 1348, "symmetry": "B2", "area_percent_of_strongest": null, "kinetic_energy_and_motion": "H 97%; bends HO₂ groups"}, {"frequency_cm-1": 1365, "symmetry": "E", "area_percent_of_strongest": null, "kinetic_energy_and_motion": "H 96%; bends HO₂ groups"}, {"frequency_cm-1": 1402, "symmetry": "A1", "area_percent_of_strongest": null, "kinetic_energy_and_motion": "H 97%; bends HO₂ groups"}, {"frequency_cm-1": 1410, "symmetry": "B1", "area_percent_of_strongest": null, "kinetic_energy_and_motion": "H 97%; bends HO₂ groups"}, {"frequency_cm-1": 1415, "symmetry": "E", "area_percent_of_strongest": null, "kinetic_energy_and_motion": "H 96%; bends HO₂ groups"}], "optical_modes_by_where_symmetry_allows_them": {"Raman": "4A1 + 6B1", "Raman and infrared": "6B2 + 12E", "neither Raman nor infrared": "5A2"}, "mean_electronic_permittivity": 2.93}, "structure": {"cell": {"a": 7.329, "c": 6.723}, "sites": [["Sr", "4a", 0, 0, 0], ["Ge", "4b", 0, 0, 0.5], ["O", "16e", 0.0871, 0.172, 0.3438], ["H", "8d", 0.6747, 0.25, 0.125]], "relaxed_in": "r²SCAN", "starting_structure": "a calculated one from the Materials Project"}, "ground_state": {"method": "r²SCAN", "program": "dft", "energy_above_hull_meV_per_atom": 16, "magnetic_order": "none"}, "notes_on_the_results": {"notes": ["By the unsettled areas, the line of largest area above 50 cm⁻¹, at 767 cm⁻¹ and of symmetry A1, has an efficiency of 61.0 × 10⁻⁹ per cm and steradian, and 32% of the area of all the transverse lines above 50 cm⁻¹. Together, they have 190 × 10⁻⁹ per cm and steradian.", "The line at 595 cm⁻¹ is 84% as strong as the strongest, so a small error could make them change places.", "No strongest line or area counts as a value, since the structure is unstable as calculated.", "In the vibration at 767 cm⁻¹, with the largest move of an atom taken as 0.1 Å, the first-order changes of length include +0.06 Å for O–H (1.21 Å long), −0.09 Å for Ge–O (1.76 Å long) and −0.01 to +0.05 Å for Sr–O (2.57 to 2.71 Å long, and changing most at 2.57).", "An imaginary frequency means that in r²SCAN the crystal would distort along that vibration. Moving the atoms along the vibration at 791i cm⁻¹ would lower the space group to Cc or C2, or further, depending on how its components are combined.", "The remaining notes are on the crystal's structure and ground state.", "The crystal lies 16 meV per atom above another structure of this formula, one from our own calculations in space group Cc."]}, "run_times": {"this_property": ["r²SCAN DFPT Γ-point phonons, permittivity and Born charges with their ground state (16 atoms, 4×4×4 k-mesh, further k-points of its own for the field's response): 25 s on 16 vCPUs (AMD EPYC).", "r²SCAN DFPT Raman tensors and χ⁽²⁾ with their ground state (16 atoms, 3×3×3 k-mesh, further k-points of its own for the field's response): 32 s on 16 vCPUs (AMD EPYC).", "Together these used 15 vCPU-minutes."]}}